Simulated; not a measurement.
{"formula": "MgSn5Te6", "space_group": "C2/m", "property": "refractive index and optical absorption", "method": {"name": "r²SCAN with spin–orbit coupling, by independent particles, with the shift that would give HSE06's gap without the coupling, and without excitons, local fields or phonons", "program": "dft", "known_error": "In our tests it missed 15 measured gaps of compounds of Tl, Pb or Bi by 0.4 eV on average, mostly too low, and eight refractive indices were 4% too high."}, "notes": ["Each transition is smeared by 0.1 eV, which limits how well an onset is placed."], "caution": "Some of these results are doubtful; see the notes after them.", "values": {"refractive_index_at_long_wavelengths": 6.11, "electronic_permittivity": 37.4, "refractive_index_at_589_nm": 4.16, "refractive_index_at_589_nm_by_polarisation": {"along a": 4.0, "along b": 4.28, "perpendicular to the ab plane": 4.2}, "birefringence_at_long_wavelengths": 0.323, "birefringence_at_589_nm": 0.281, "abbe_number": null, "onset_of_direct_absorption_at_1_per_μm_eV": 0.35, "onset_above_band_gap_eV": 0.01, "onset_of_direct_absorption_at_10_per_μm_eV": 0.84, "direct_absorption_at_589_nm_per_μm": 100, "efficiency_of_an_ideal_solar_cell_0.5_μm_thick_by_direct_absorption_percent": 6.0}, "structure": {"cell": {"a": 7.681, "b": 13.292, "c": 7.7, "beta": 109.5}, "sites": [["Mg", "2a", 0, 0, 0], ["Sn", "2d", 0, 0.5, 0.5], ["Sn", "4g", 0, 0.3329, 0], ["Sn", "4h", 0, 0.166, 0.5], ["Te", "4i", 0.2407, 0, 0.7546], ["Te", "8j", 0.2408, 0.1602, 0.2406]], "relaxed_in": "r²SCAN+rVV10", "starting_structure": "a calculated one from the Alexandria database"}, "ground_state": {"method": "r²SCAN+rVV10", "program": "dft", "energy_above_hull_meV_per_atom": 20, "magnetic_order": "none"}, "notes_on_the_results": {"notes": ["Every transition is moved up by 0.10 eV, which without the coupling would make the least direct gap 0.58 eV, as in HSE06. The coupling narrows r²SCAN's least direct gap by 0.23 eV, to 0.24 eV, which the shift makes 0.35 eV. It narrows r²SCAN's band gap by 0.04 eV, and the same change turns the 0.38 eV in HSE06 into 0.34 eV.", "Some polarisation reaches 1 per μm at 0.35 eV, but from 0.46 to 0.63 eV none does, and only at 0.67 eV do they all. The first polarisation lies at 6° from c and the last nearly perpendicular to the bc plane, 88° apart. In between, the strongest absorption falls back to 0.14 per μm, at 0.55 eV.", "Up to 7 eV, the mean ε₂, smoothed by 0.1 eV, has peaks of 55 at 1.7 eV and 5.5 at 6.1 eV.", "Light of 589 nm lies above the direct gap, so the index there is the real part of a complex one, which we haven't tested and which can change fast with the wavelength. The mean index doesn't rise from 656 nm to 486, where it is 4.90 and 3.03, so it has no Abbe number.", "Sunlight (AM1.5G) offers 68.2 mA/cm² above the band gap of 0.34 eV, of which a film 500 nm thick on a mirror, with no reflection at its front, absorbs 62.8. With only the radiative loss of a perfect absorber with that gap, a film's efficiency would be 6.0%.", "Without the coupling, by the same functional and shift, absorption would reach 1 per μm at 0.65 eV, which is 0.27 eV above its band gap of 0.38 eV; the spread between polarisations would be 0.24 eV; at 589 nm the absorption would be 108 per μm and the index 4.04; a film's efficiency would be 7.5%.", "A weaker band lies below the main absorption, and the onset at 1 per μm may be either's.", "The onsets share the error of HSE06's gap. In our tests on 27 semiconductors to which it gave under 1 eV, HSE06 missed the measured gap by 0.2 eV on average.", "The remaining notes are on the crystal's structure and ground state.", "In r²SCAN+rVV10, a gap as narrow as this crystal's is often half the real one, or less."]}, "run_times": {"this_property": ["r²SCAN single point, 2 runs (12 atoms): 15 s (3×3×3 k-mesh) and 33 s (96 k-points) on 4 vCPUs (Intel Xeon).", "r²SCAN single point with band energies, 2 runs (12 atoms, 4×4×4 k-mesh): 13 s (bands at 95 k-points) and 14 s (bands at 58 k-points) on 16 vCPUs.", "r²SCAN single point with band energies (12 atoms, 4×4×4 k-mesh, bands at 22 k-points): 33 s on 4 vCPUs (Intel Xeon).", "HSE06 single point with band energies, 2 runs (12 atoms, 36 k-points): 19 s (bands at 5 k-points) and 63 s (bands at 7 k-points) on 16 vCPUs.", "r²SCAN+SOC single point with band energies (12 atoms, 36 k-points, with a search for the band edges over many further k-points): 14 s on 16 vCPUs (AMD EPYC).", "r²SCAN+SOC ground state and band symmetries (12 atoms, 4×4×4 k-mesh): 2.0 min on 16 vCPUs (Intel Xeon).", "r²SCAN+SOC single point with independent-particle optics (12 atoms, 84 k-points, 672-point k-mesh for the optics, 306 bands): 21 min on 16 vCPUs (Intel Xeon).", "r²SCAN single point with independent-particle optics (12 atoms, 84 k-points, 672-point k-mesh for the optics, 153 bands): 55 s on 16 vCPUs (AMD EPYC).", "r²SCAN single point with independent-particle optics (12 atoms, 100 k-points, 153 bands, k·p interpolation between the k-points): 87 s on 4 vCPUs (AMD EPYC).", "Together these used 7.0 vCPU-hours."]}}